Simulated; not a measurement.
{"formula": "Sc12GaAl3", "space_group": "P4/mmm", "property": "Bader charges", "method": {"name": "r²SCAN, with Bader's analysis of the density", "program": "our DFT code", "known_error": "In our tests on over 100 crystals, our DFT code's and VASP's mean charges of an element differed by 0.01 e in the median, and by about 0.3 e at most, in perchlorates, where our DFT code's match a calculation with all the electrons."}, "notes": ["Sites are numbered by element in the order of the structure's list, and are given only where an element's atoms differ by 0.05 e or more.", "A Bader charge is not an oxidation state: in a salt it's usually smaller, and in an alloy it also counts how the atoms share the space.", "Our own script averages the atoms' charges, and gives any maximum of the density on a bond between two like atoms of a non-metal or metalloid to those atoms.", "Electrons between the atoms, as in an electride, count as an atom's unless the density has a maximum there.", "The remaining notes are on the crystal's structure and ground state.", "r²SCAN can give a metal moments that are too large, or that the real one lacks, and can choose the wrong order."], "structure": {"cell": {"a": 4.428, "c": 17.714}, "sites": [["Sc", "1a", 0, 0, 0], ["Sc", "1b", 0, 0, 0.5], ["Sc", "2g", 0, 0, 0.2484], ["Sc", "4i", 0, 0.5, 0.1232], ["Sc", "4i", 0, 0.5, 0.3744], ["Ga", "1c", 0.5, 0.5, 0], ["Al", "1d", 0.5, 0.5, 0.5], ["Al", "2h", 0.5, 0.5, 0.2488]], "relaxed_in": "r²SCAN", "starting_structure": "a calculated one from the Alexandria database"}, "values": {"mean_charges_e": {"Sc": 0.93, "Ga": -2.37, "Al": -2.37}, "charges_of_unlike_sites_e": {"Sc1": 0.84, "Sc2": 0.93, "Sc3": 0.95, "Sc4": 0.93, "Sc5": 0.93}, "mean_basin_volumes_Å3": {"Sc": 15.9, "Ga": 35.1, "Al": 36.6}, "electrons_outside_the_atoms_per_formula_unit": 1.62}, "ground_state": {"method": "r²SCAN", "program": "our DFT code", "energy_above_hull_meV_per_atom": 40, "magnetic_order": "ferromagnetic"}, "notes_on_the_results": {"notes": ["The density has maxima away from the nuclei, whose 1.62 electrons per formula unit belong to no atom.", "The basins leave out 3% of the cell, where the density is under 0.001 electrons per bohr³ or belongs to no atom."]}, "run_times": {"this_property": ["Our DFT code, r²SCAN single point with Bader charges (16 atoms, 676 k-points, spin-polarised): 79 s on 16 vCPUs (AMD EPYC)."]}}